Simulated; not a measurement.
{"formula": "Sr2Ag4Zn5", "space_group": "Fmmm", "property": "electric field gradients and quadrupole couplings", "method": {"name": "r²SCAN", "program": "dft", "known_error": "In our tests on 74 crystals, 83 quadrupole couplings of various elements lay typically 10% from the measured ones, and within 25% four times in five, though small ones can be far off."}, "notes": ["The gradients are for atoms at rest. Vzz is the tensor's principal value of largest size. A coupling is the size of eQVzz/h, for the isotope's tabulated quadrupole moment Q (Stone, IAEA, INDC(NDS)-0833, 2021). A site's number counts its element's sites in the structure's order."], "caution": "Some of these results are doubtful; see the notes after them.", "structure": {"cell": {"a": 5.57, "b": 9.658, "c": 17.019}, "sites": [["Sr", "8i", 0, 0, 0.3608], ["Ag", "16m", 0, 0.1618, 0.1276], ["Zn", "4a", 0, 0, 0], ["Zn", "8e", 0.25, 0.25, 0], ["Zn", "8f", 0.25, 0.25, 0.25]], "relaxed_in": "r²SCAN", "starting_structure": "a calculated one from the Alexandria database"}, "values": {"sites": {"Sr": {"Vzz_1e21_V_per_m2": 5.5, "asymmetry": 0.05, "isotope": "87Sr", "quadrupole_coupling_size_MHz": 40.6, "highest_NQR_line_MHz": 6.76}, "Ag": {"Vzz_1e21_V_per_m2": -6.46, "asymmetry": 0.26}, "Zn1": {"Vzz_1e21_V_per_m2": 5.75, "asymmetry": 0.67, "Vzz_axis": "along a", "isotope": "67Zn", "quadrupole_coupling_size_MHz": 17.0, "highest_NQR_line_MHz": 4.73}, "Zn2": {"Vzz_1e21_V_per_m2": 4.34, "asymmetry": 0.18, "Vzz_axis": "at 90° to its shortest bond (to Ag)", "isotope": "67Zn", "quadrupole_coupling_size_MHz": 12.8, "highest_NQR_line_MHz": 3.82}, "Zn3": {"Vzz_1e21_V_per_m2": 6.75, "asymmetry": 0.6, "Vzz_axis": "along b", "isotope": "67Zn", "quadrupole_coupling_size_MHz": 19.9, "highest_NQR_line_MHz": 5.63}}}, "ground_state": {"method": "r²SCAN", "program": "dft", "energy_above_hull_meV_per_atom": 43, "magnetic_order": "none"}, "notes_on_the_results": {"notes": ["At Sr and Ag, a coarser mesh of k-points may change the gradient by up to a quarter, or by 0.04 × 10²¹ V/m² where it is small."]}, "run_times": {"this_property": ["r²SCAN single point with electric field gradients (11 atoms, 960 k-points): 22 s on 16 vCPUs (AMD EPYC).", "r²SCAN single point with electric field gradients (11 atoms, 375 k-points): 27 s on 4 vCPUs (AMD EPYC).", "Together these used 7.7 vCPU-minutes."]}}